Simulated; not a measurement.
{"formula": "Hf3TiO8", "space_group": "I-42m", "property": "shifts of the vibrations at Γ with pressure", "method": {"name": "harmonic modes at Γ, from force constants by perturbation theory in r²SCAN, in cells with 2% less and more volume, with the shape and atoms relaxed", "program": "The DFT code, with our own scripts for the modes and their slopes", "known_error": "In our tests on 14 insulators without moments, half of 62 measured slopes, all under 10 cm⁻¹ per GPa, were met within 0.4, and nine in ten within 1.1."}, "notes": ["A Grüneisen parameter is −d ln ν/d ln V, and a slope is that times the frequency over the bulk modulus, both at zero pressure and 0 K.", "In our tests, two codes' Grüneisen parameters differed by up to 0.15 for lines above 170 cm⁻¹, and mostly by up to 0.4 for those from 90 to 150, and none under 90 was compared. For a line near 90 cm⁻¹ that pressure softens fast, they were −5.9 and −4.4.", "Polar modes are taken at their transverse frequencies.", "Wavevectors q are in the reciprocal axes of the conventional cell.", "The values leave out spin–orbit coupling.", "The remaining notes are on the crystal's structure and ground state.", "In a wide-gap oxide of Ti, V, Nb, Ta, Mo or W, the gap in r²SCAN is typically 0 to 15% below the measured edge of absorption, by our tests."], "caution": "Some of these results are doubtful; see the notes after them.", "structure": {"cell": {"a": 5.012, "c": 10.408}, "sites": [["Hf", "2a", 0, 0, 0], ["Hf", "4d", 0, 0.5, 0.25], ["Ti", "2b", 0, 0, 0.5], ["O", "8i", 0.208, 0.208, 0.1572], ["O", "8i", 0.2238, 0.2238, 0.4084]], "relaxed_in": "r²SCAN", "starting_structure": "an ordered model of a disordered alloy, made by putting other elements into a structure from the Materials Project or the Crystallography Open Database and relaxing it with the learned potential PET-OMat"}, "values": {"highest_mode_slope_cm-1_per_GPa": 2.2, "highest_mode_gruneisen_parameter": 0.62, "least_gruneisen_parameter_of_modes_from_50_cm-1": 0.2, "modes": [{"frequency_cm-1": 64, "symmetry": "B1", "allowed_in": "Raman", "gruneisen_parameter": 10.3, "slope_cm-1_per_GPa": 3.2, "kinetic_energy_and_motion": "Hf 86%"}, {"frequency_cm-1": 81, "symmetry": "E", "allowed_in": "Raman and infrared", "gruneisen_parameter": 2.1, "slope_cm-1_per_GPa": 0.8, "kinetic_energy_and_motion": "O 54%, Hf 46%"}, {"frequency_cm-1": 141, "symmetry": "E", "allowed_in": "Raman and infrared", "gruneisen_parameter": 0.2, "slope_cm-1_per_GPa": 0.1, "kinetic_energy_and_motion": "Hf 50%, O 38%"}, {"frequency_cm-1": 145, "symmetry": "B2", "allowed_in": "Raman and infrared", "gruneisen_parameter": 0.5, "slope_cm-1_per_GPa": 0.3, "kinetic_energy_and_motion": "Ti 41%, O 31%, Hf 27%"}, {"frequency_cm-1": 157, "symmetry": "A2", "allowed_in": "neither Raman nor infrared", "gruneisen_parameter": 3.2, "slope_cm-1_per_GPa": 2.4, "kinetic_energy_and_motion": "O 100%"}, {"frequency_cm-1": 183, "symmetry": "E", "allowed_in": "Raman and infrared", "gruneisen_parameter": 1.54, "slope_cm-1_per_GPa": 1.4, "kinetic_energy_and_motion": "Hf 92%"}, {"frequency_cm-1": 203, "symmetry": "B2", "allowed_in": "Raman and infrared", "gruneisen_parameter": 0.24, "slope_cm-1_per_GPa": 0.2, "kinetic_energy_and_motion": "Hf 62%, O 36%"}, {"frequency_cm-1": 240, "symmetry": "E", "allowed_in": "Raman and infrared", "gruneisen_parameter": 1.4, "slope_cm-1_per_GPa": 1.6, "kinetic_energy_and_motion": "Ti 44%, O 34%, Hf 23%"}, {"frequency_cm-1": 253, "symmetry": "B2", "allowed_in": "Raman and infrared", "gruneisen_parameter": 1.98, "slope_cm-1_per_GPa": 2.4, "kinetic_energy_and_motion": "O 58%, Hf 31%"}, {"frequency_cm-1": 293, "symmetry": "A1", "allowed_in": "Raman", "gruneisen_parameter": 0.22, "slope_cm-1_per_GPa": 0.3, "kinetic_energy_and_motion": "O 100%"}, {"frequency_cm-1": 313, "symmetry": "B1", "allowed_in": "Raman", "gruneisen_parameter": 0.71, "slope_cm-1_per_GPa": 1.1, "kinetic_energy_and_motion": "O 87%"}, {"frequency_cm-1": 318, "symmetry": "A1", "allowed_in": "Raman", "gruneisen_parameter": 0.32, "slope_cm-1_per_GPa": 0.5, "kinetic_energy_and_motion": "O 100%"}, {"frequency_cm-1": 392, "symmetry": "E", "allowed_in": "Raman and infrared", "gruneisen_parameter": 1.64, "slope_cm-1_per_GPa": 3.1, "kinetic_energy_and_motion": "O 96%"}, {"frequency_cm-1": 429, "symmetry": "E", "allowed_in": "Raman and infrared", "gruneisen_parameter": 1.3, "slope_cm-1_per_GPa": 2.7, "kinetic_energy_and_motion": "O 89%"}, {"frequency_cm-1": 467, "symmetry": "B2", "allowed_in": "Raman and infrared", "gruneisen_parameter": 1.26, "slope_cm-1_per_GPa": 2.8, "kinetic_energy_and_motion": "O 74%, Ti 25%"}, {"frequency_cm-1": 500, "symmetry": "E", "allowed_in": "Raman and infrared", "gruneisen_parameter": 1.87, "slope_cm-1_per_GPa": 4.5, "kinetic_energy_and_motion": "O 96%"}, {"frequency_cm-1": 538, "symmetry": "E", "allowed_in": "Raman and infrared", "gruneisen_parameter": 1.23, "slope_cm-1_per_GPa": 3.2, "kinetic_energy_and_motion": "O 78%, Ti 19%"}, {"frequency_cm-1": 545, "symmetry": "B2", "allowed_in": "Raman and infrared", "gruneisen_parameter": 1.28, "slope_cm-1_per_GPa": 3.4, "kinetic_energy_and_motion": "O 99%"}, {"frequency_cm-1": 624, "symmetry": "B1", "allowed_in": "Raman", "gruneisen_parameter": 1.23, "slope_cm-1_per_GPa": 3.7, "kinetic_energy_and_motion": "O 99%"}, {"frequency_cm-1": 661, "symmetry": "A1", "allowed_in": "Raman", "gruneisen_parameter": 1.42, "slope_cm-1_per_GPa": 4.5, "kinetic_energy_and_motion": "O 100%"}, {"frequency_cm-1": 689, "symmetry": "B2", "allowed_in": "Raman and infrared", "gruneisen_parameter": 0.91, "slope_cm-1_per_GPa": 3.0, "kinetic_energy_and_motion": "O 85%; stretches Ti–O"}, {"frequency_cm-1": 704, "symmetry": "E", "allowed_in": "Raman and infrared", "gruneisen_parameter": 0.99, "slope_cm-1_per_GPa": 3.4, "kinetic_energy_and_motion": "O 90%; stretches Ti–O"}, {"frequency_cm-1": 727, "symmetry": "A2", "allowed_in": "neither Raman nor infrared", "gruneisen_parameter": 0.81, "slope_cm-1_per_GPa": 2.8, "kinetic_energy_and_motion": "O 100%"}, {"frequency_cm-1": 755, "symmetry": "A1", "allowed_in": "Raman", "gruneisen_parameter": 0.62, "slope_cm-1_per_GPa": 2.2, "kinetic_energy_and_motion": "O 100%; stretches Ti–O"}], "bulk_modulus_GPa": 208, "percent_change_of_axes_for_1_percent_of_volume": {"a": 0.26, "c": 0.48}}, "ground_state": {"method": "r²SCAN", "program": "dft", "energy_above_hull_meV_per_atom": 35, "magnetic_order": "none"}, "notes_on_the_results": {"notes": ["Its harmonic spectrum, by frozen waves, has a mode of 23i cm⁻¹ at q = (1/2, 0, 0), so the crystal may distort at 0 K, and all of this is for the undistorted structure."]}, "run_times": {"this_property": ["r²SCAN relaxation in a fixed cell, 5 runs (12 atoms, 288 k-points): from 5 s (1 step) to 16 s (4 steps) on 16 vCPUs (AMD EPYC), summing to 54 s.", "r²SCAN DFPT Γ-point phonons with their ground state, 3 runs (12 atoms, 75 k-points): 18 to 20 s each on 16 vCPUs (AMD EPYC), summing to 58 s.", "Together these used 30 vCPU-minutes."]}}